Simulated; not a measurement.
{"formula": "CsLaCdS3", "space_group": "Cmcm", "property": "refractive index and optical absorption", "method": {"name": "r²SCAN+rVV10 by independent particles, moved to HSE06's gap, without excitons, local fields, phonons or spin–orbit coupling", "program": "dft", "known_error": "In our tests on 54 crystals with direct gaps over 1.2 eV, it missed the refractive index measured below the gap by 3% on average, while Abbe numbers were about a quarter too high, and absorption near the edge was often only half the measured."}, "notes": ["r²SCAN+rVV10 misplaces the f levels of La, so the transitions from or to them are unreliable.", "The onsets share the error of HSE06's gap. In our tests on 150 semiconductors to which it gave 1 to 4 eV, HSE06 missed the measured gap by 0.3 eV on average, and was up to about 1 eV too narrow in ionic ones.", "The remaining notes are on the crystal's structure and ground state.", "The gap in r²SCAN+rVV10 is typically 20 to 30% too narrow, by our tests."], "structure": {"cell": {"a": 4.307, "b": 15.179, "c": 11.197}, "sites": [["Cs", "4c", 0, 0.2604, 0.25], ["La", "4a", 0, 0, 0], ["Cd", "4c", 0, 0.5414, 0.25], ["S", "4c", 0, 0.944, 0.25], ["S", "8f", 0, 0.3786, 0.5558]], "relaxed_in": "r²SCAN+rVV10", "starting_structure": "a calculated one from the Open Quantum Materials Database"}, "values": {"refractive_index_at_long_wavelengths": 2.16, "electronic_permittivity": 4.66, "refractive_index_at_589_nm": 2.25, "refractive_index_at_589_nm_by_polarisation": {"along a": 2.29, "along b": 2.18, "along c": 2.29}, "birefringence_at_long_wavelengths": 0.101, "birefringence_at_589_nm": 0.119, "abbe_number": 16, "onset_of_direct_absorption_at_1_per_μm_eV": 3.69, "onset_above_band_gap_eV": 0.05, "onset_of_direct_absorption_at_10_per_μm_eV": 4.23, "direct_absorption_at_589_nm_per_μm": 0, "efficiency_of_an_ideal_solar_cell_0.5_μm_thick_by_direct_absorption_percent": 0.6}, "ground_state": {"method": "r²SCAN+rVV10", "program": "dft", "energy_above_hull_meV_per_atom": 6, "magnetic_order": "none"}, "notes_on_the_results": {"notes": ["Every transition is moved up by 0.57 eV, which makes the least direct gap 3.64 eV, as in HSE06. That is also its band gap.", "The transition across r²SCAN+rVV10's least direct gap, at Γ, is allowed: its Kane energy 2|p|²/m is 2.73 eV, as a mean over polarisations (3.5 along a, 4.6 along b and 0.00 along c). That is summed over the 2 transitions within about 0.03 eV of the lowest. Another strong transition lies only 0.08 eV higher, and isn't counted.", "Some polarisation reaches 1 per μm at 3.66 eV, and at 3.76 eV all of them do, a spread of 0.10 eV. By axis, it is first reached at 3.68 eV along a, 3.66 eV along b and 3.76 eV along c.", "Up to 11 eV, the mean ε₂, smoothed by 0.1 eV, has peaks of 7.4 at 5.5 eV and 6.3 at 7.4 eV.", "The remaining notes are on the crystal's structure and ground state.", "The crystal's relaxation began in space group Pnma with 24 atoms in the primitive cell, and ended within 0.03 Å of the higher symmetry of space group Cmcm."]}, "run_times": {"this_property": ["HSE06 single point with band energies (12 atoms, 20 k-points, bands at 6 k-points): 17 s on 16 vCPUs (Intel Xeon).", "r²SCAN+rVV10 single point with independent-particle optics (12 atoms, 81 k-points, 147 bands, k·p interpolation between the k-points): 52 s on 4 vCPUs (AMD EPYC).", "r²SCAN+rVV10 single point with independent-particle optics (12 atoms, 81 k-points, 1 k-point for the optics, 51 empty bands): 26 s on 4 vCPUs (AMD EPYC).", "Together these used 9.7 vCPU-minutes."]}}